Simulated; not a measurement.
{"formula": "Ba2PdH2S10O34", "space_group": "P-1", "property": "band gap under pressure", "method": {"name": "r²SCAN, from cells of slightly less and more volume with the shape and atoms relaxed, at 0 K", "program": "dft", "known_error": "In our tests of r²SCAN on nine mostly stiff crystals without moments, the gap's dE/d ln V was on average 1.0 eV from the measured one and its dE/dP 7 meV per GPa, though a soft crystal's error per GPa can be many times that."}, "notes": ["The remaining notes are on the crystal's structure and ground state.", "In our tests on compounds of Rh, Ir, Pd, Pt or Au with oxygen or a halogen, the gap in r²SCAN was typically 30 to 50% narrower than HSE06's, which may itself be too wide."], "caution": "Some of these results are doubtful; see the notes after them.", "values": {"gap_slope_with_pressure_meV_per_GPa": null, "gap_slope_with_log_volume_eV": null, "least_direct_gap_slope_with_log_volume_eV": null, "hydrostatic_bulk_modulus_GPa": null}, "structure": {"cell": {"a": 8.954, "b": 9.35, "c": 9.476, "alpha": 119.78, "beta": 97.33, "gamma": 92.14}, "sites": [["Ba", "2i", 0.2616, 0.2847, 0.587], ["Pd", "1a", 0, 0, 0], ["H", "2i", 0.4221, 0.0933, 0.9388], ["S", "2i", 0.0737, 0.8285, 0.2077], ["S", "2i", 0.1341, 0.7428, 0.708], ["S", "2i", 0.3012, 0.5944, 0.0974], ["S", "2i", 0.3536, 0.3802, 0.2299], ["S", "2i", 0.387, 0.9244, 0.6774], ["O", "2i", 0.0013, 0.2366, 0.7082], ["O", "2i", 0.019, 0.7792, 0.6149], ["O", "2i", 0.0355, 0.1519, 0.9103], ["O", "2i", 0.128, 0.5775, 0.6798], ["O", "2i", 0.1511, 0.6659, 0.0675], ["O", "2i", 0.1685, 0.8729, 0.8859], ["O", "2i", 0.1945, 0.9603, 0.3006], ["O", "2i", 0.2433, 0.5088, 0.1905], ["O", "2i", 0.265, 0.3552, 0.3334], ["O", "2i", 0.2817, 0.0294, 0.6629], ["O", "2i", 0.295, 0.7566, 0.6442], ["O", "2i", 0.3209, 0.4723, 0.9355], ["O", "2i", 0.3488, 0.2386, 0.068], ["O", "2i", 0.4204, 0.7231, 0.2022], ["O", "2i", 0.4709, 1, 0.8539], ["O", "2i", 0.4942, 0.8623, 0.5688], ["O", "2i", 0.4987, 0.4777, 0.3083]], "relaxed_in": "r²SCAN", "starting_structure": "a calculated one from the Materials Project"}, "ground_state": {"method": "r²SCAN", "program": "dft", "energy_above_hull_meV_per_atom": 0, "band_gap_eV": 2.08, "magnetic_order": "none"}, "notes_on_the_results": {"notes": ["Under pressure the structure rearranges, with atoms moving by up to 0.21 Å, so the numbers that follow may be far off, and don't count as results. With 2% less and more volume (steps of 0.02 in ln V), and the shape and atoms relaxed, the pressure changes by +0.49 and −0.51 GPa, which is a bulk modulus of 25.0 GPa. Each 1% of volume changes a by 0.59%, b by 0.06% and c by 0.37%, and the angles too. The r²SCAN gap changes by −26 meV when squeezed and by −11 meV when stretched. Those make no single slope. The squeezed side alone gives a dE/d ln V of 1.28 eV and the stretched side −0.53, and neither counts as a result. The least direct gap changes by −25 meV when squeezed and by −11 meV when stretched. Those make no single slope. The squeezed side alone gives a dE/d ln V of 1.26 eV and the stretched side −0.56, and neither counts as a result."]}, "run_times": {"this_property": ["r²SCAN relaxation in a fixed cell, 11 runs (49 atoms, 64 k-points): from 2.8 min (6 steps) to 6.3 min (11 steps) on 16 vCPUs (Intel Xeon), summing to 51 min.", "r²SCAN single point with band energies, 3 runs (49 atoms, 18 k-points, bands at 64 k-points): 43 to 86 s each on 16 vCPUs, summing to 3.4 min.", "Together these used 15 vCPU-hours."]}}